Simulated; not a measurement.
{"material": "amorphous La₀.₇Mg₀.₃O₁.₃₅ on GaN", "family": "amorphous insulators on GaN and silicon carbide", "design": {"channel": "GaN", "host": "La", "guest": "Mg", "share": 0.3, "nitrogen": 0}, "what": "one cell of amorphous La₀.₇Mg₀.₃O₁.₃₅", "formula": "La30Mg13O58", "method": "Quenched from the melt with the learned potential PET-MAD, which also gave the vibrations, and relaxed with its cell in r²SCAN (our DFT code). The gap with vibrations is from one snapshot, so its difference from the gap at rest is noisy. A gap is at Γ. It passes over one filled level for every 20 anions, and up to as many empty ones that are spread over fewer than ten atoms. The optical permittivity is from r²SCAN in VASP.", "check_against_measurements": {"summary": "Barriers for holes were compared with 18 photoemission values from three groups, mostly of simple oxides on GaN. A change of insulator within one group's values was 0.63 eV off, against 1.03 eV for predicting no change, but among the metal oxides alone it was hardly better than predicting no change. Barriers for electrons failed the same check (1.6 eV off, no better than no change), and oxynitrides, the interface's own dipole and the other properties are unchecked.", "properties": {"barrier for holes": {"bar": "missed, with an error in a change of 0.63 eV, where 0.5 was allowed and predicting no change gives 1.03", "least_change_taken_as_resolved": "0.65 eV"}}, "failed": {"barrier for electrons": "an error in a change of 1.63 eV, against a bar of 0.50 and 1.60 for predicting no change"}}, "known_limit": "Against 12 measured cases on GaN and SiC, ten of this method's conduction edges were within about 0.8 eV, as often high as low. MgO's was about 3 eV too low, and that of an oxide of Al and Ti 1.5 eV too high. So a change in the barrier for electrons between insulators was no better than predicting none.", "caveats": ["By our own rule, a cell is partly crystallised if its cations' strongest Bragg peak is over half a perfect crystal's. Glassy ones have 0.15 to 0.4 of it, and some lie between.", "The hybrid's gaps of these glasses can miss those of real films by about 2 eV either way. Silica's is 9.9 eV against a measured 8.9 (Afanas'ev and Stesmans, 2000), and MgO's barriers on GaN are 2.3 eV for holes and 0.1 for electrons, against a measured 1.2 and 2.8 (Supardan and colleagues, 2019)."], "quench_ps": 13.8, "partly_crystallised": false, "density_g_cm3": 5.467, "optical_permittivity_zz": 3.863, "gap_ev": {"r2scan": 3.586, "hse06": 4.569, "dielectric_dependent_pbe0": 5.382, "dielectric_dependent_pbe0_with_vibrations": 5.195}, "cations": {"La": {"anions_around": 6.267, "median_bond_angstrom": 2.465}, "Mg": {"anions_around": 4.615, "median_bond_angstrom": 2.042}}, "largest_force_left_ev_angstrom": 0.026, "structure_from_learned_potential": {"lattice_angstrom": [[11.79, 0.0, 0.0], [0.0, 11.79, 0.0], [0.0, 0.0, 11.79]], "sites_fractional": [["La", 0.1151, 0.6718, 0.7766], ["La", 0.5536, 0.6424, 0.5094], ["O", 0.9392, 0.8217, 0.0218], ["Mg", 0.7646, 0.86, 0.3292], ["La", 0.3144, 0.8923, 0.7242], ["O", 0.6341, 0.964, 0.9713], ["O", 0.9222, 0.7715, 0.6397], ["La", 0.0179, 0.8407, 0.2637], ["O", 0.1693, 0.9223, 0.3886], ["O", 0.8441, 0.7174, 0.2803], ["La", 0.0677, 0.8879, 0.5524], ["O", 0.3561, 0.4171, 0.0734], ["O", 0.5149, 0.7765, 0.7029], ["Mg", 0.1587, 0.1434, 0.1277], ["La", 0.2003, 0.8723, 0.0201], ["La", 0.8842, 0.1452, 0.2938], ["Mg", 0.5938, 0.1714, 0.4583], ["Mg", 0.639, 0.237, 0.2299], ["O", 0.6241, 0.6182, 0.1567], ["O", 0.2926, 0.5882, 0.805], ["La", 0.0414, 0.1802, 0.6347], ["O", 0.0843, 0.4805, 0.9974], ["O", 0.6238, 0.3694, 0.1276], ["O", 0.0677, 0.2725, 0.8083], ["O", 0.9314, 0.3497, 0.2363], ["Mg", 0.6066, 0.8849, 0.8243], ["O", 0.7629, 0.1655, 0.1379], ["O", 0.0809, 0.9995, 0.1353], ["La", 0.4008, 0.2529, 0.1656], ["O", 0.0595, 0.7171, 0.4165], ["La", 0.2559, 0.7121, 0.4062], ["La", 0.3952, 0.1759, 0.6498], ["O", 0.6364, 0.8664, 0.216], ["La", 0.7527, 0.7499, 0.0784], ["La", 0.3918, 0.4125, 0.4037], ["O", 0.2951, 0.1515, 0.0236], ["O", 0.3608, 0.3201, 0.7824], ["O", 0.0667, 0.2503, 0.0517], ["O", 0.8605, 0.2673, 0.669], ["La", 0.4809, 0.0741, 0.9481], ["La", 0.726, 0.1237, 0.7217], ["O", 0.9072, 0.912, 0.4226], ["O", 0.9189, 0.637, 0.8435], ["O", 0.4092, 0.647, 0.0712], ["La", 0.9224, 0.4294, 0.7896], ["Mg", 0.6758, 0.0138, 0.1293], ["O", 0.928, 0.4603, 0.4638], ["O", 0.6999, 0.5379, 0.4299], ["O", 0.2194, 0.7584, 0.6121], ["Mg", 0.9634, 0.391, 0.0757], ["La", 0.4823, 0.7482, 0.2262], ["O", 0.2697, 0.2957, 0.5284], ["La", 0.7613, 0.4955, 0.233], ["La", 0.2682, 0.454, 0.6663], ["O", 0.7376, 0.911, 0.7261], ["O", 0.5944, 0.252, 0.6122], ["La", 0.55, 0.9194, 0.5498], ["O", 0.237, 0.76, 0.2093], ["O", 0.1348, 0.879, 0.8168], ["La", 0.8813, 0.6562, 0.4654], ["O", 0.4497, 0.487, 0.5838], ["O", 0.0434, 0.1855, 0.4338], ["O", 0.6624, 0.7396, 0.8952], ["O", 0.5389, 0.1191, 0.1365], ["O", 0.7072, 0.7937, 0.4935], ["O", 0.9375, 0.0186, 0.6547], ["O", 0.8402, 0.9605, 0.2028], ["La", 0.0737, 0.3749, 0.3655], ["Mg", 0.8126, 0.9211, 0.5662], ["La", 0.9278, 0.8963, 0.8223], ["Mg", 0.9278, 0.9865, 0.0661], ["O", 0.697, 0.0473, 0.5303], ["O", 0.2301, 0.2176, 0.2614], ["O", 0.4424, 0.8027, 0.431], ["Mg", 0.9684, 0.2052, 0.9295], ["O", 0.9067, 0.0576, 0.9185], ["O", 0.0806, 0.4993, 0.688], ["O", 0.4463, 0.592, 0.3522], ["O", 0.3726, 0.8845, 0.9164], ["O", 0.8599, 0.3307, 0.951], ["La", 0.2125, 0.331, 0.9379], ["La", 0.7551, 0.686, 0.7398], ["La", 0.4516, 0.6759, 0.882], ["Mg", 0.7158, 0.2719, 0.0131], ["O", 0.549, 0.5127, 0.9101], ["O", 0.4962, 0.021, 0.7425], ["O", 0.4473, 0.0823, 0.485], ["O", 0.507, 0.2703, 0.3383], ["O", 0.8726, 0.561, 0.0925], ["O", 0.7346, 0.4944, 0.6941], ["La", 0.7625, 0.372, 0.5225], ["La", 0.2492, 0.0952, 0.4123], ["O", 0.7311, 0.2361, 0.373], ["La", 0.5654, 0.3903, 0.7725], ["Mg", 0.9867, 0.6351, 0.9997], ["La", 0.2347, 0.5729, 0.1221], ["Mg", 0.522, 0.5005, 0.0738], ["O", 0.6229, 0.226, 0.8748], ["O", 0.1435, 0.6982, 0.9856], ["O", 0.2243, 0.0494, 0.621], ["O", 0.2227, 0.506, 0.3301]]}, "structure_after_r2scan": {"lattice_angstrom": [[11.297, 0.209, -0.309], [0.209, 12.143, 0.349], [-0.309, 0.349, 12.005]], "sites_fractional": [["La", 0.1065, 0.6802, 0.7824], ["La", 0.5724, 0.6319, 0.5078], ["O", 0.9086, 0.8532, 0.0098], ["Mg", 0.7529, 0.8421, 0.3504], ["La", 0.3109, 0.9137, 0.7431], ["O", 0.6399, 0.9621, 0.9921], ["O", 0.9315, 0.7813, 0.6616], ["La", 0.9973, 0.7842, 0.2445], ["O", 0.1679, 0.9141, 0.3898], ["O", 0.8196, 0.6931, 0.3335], ["La", 0.0598, 0.892, 0.5509], ["O", 0.3863, 0.4332, 0.0602], ["O", 0.492, 0.7966, 0.7294], ["Mg", 0.1662, 0.1305, 0.1033], ["La", 0.2107, 0.8558, 0.0303], ["La", 0.8966, 0.086, 0.3167], ["Mg", 0.5917, 0.1582, 0.4528], ["Mg", 0.6617, 0.2343, 0.2244], ["O", 0.6206, 0.6085, 0.1423], ["O", 0.2745, 0.5572, 0.816], ["La", 0.0397, 0.1815, 0.6293], ["O", 0.0928, 0.476, 0.011], ["O", 0.672, 0.3628, 0.1216], ["O", 0.0788, 0.2957, 0.7826], ["O", 0.9483, 0.3779, 0.2142], ["Mg", 0.5898, 0.8951, 0.845], ["O", 0.7954, 0.1381, 0.1328], ["O", 0.0827, 0.9937, 0.1097], ["La", 0.3895, 0.2681, 0.1786], ["O", 0.0579, 0.7113, 0.4298], ["La", 0.2642, 0.7338, 0.4219], ["La", 0.391, 0.1863, 0.6397], ["O", 0.6191, 0.8628, 0.2322], ["La", 0.738, 0.777, 0.0748], ["La", 0.4262, 0.4146, 0.4153], ["O", 0.3134, 0.1781, 0.0198], ["O", 0.3663, 0.3255, 0.7675], ["O", 0.0826, 0.2449, 0.0191], ["O", 0.8473, 0.2724, 0.6687], ["La", 0.4851, 0.0947, 0.9547], ["La", 0.7216, 0.1212, 0.7306], ["O", 0.8812, 0.921, 0.4343], ["O", 0.9091, 0.6186, 0.8509], ["O", 0.3763, 0.7026, 0.058], ["La", 0.9112, 0.4374, 0.7693], ["Mg", 0.6685, 0.0083, 0.1485], ["O", 0.9208, 0.4495, 0.4365], ["O", 0.6477, 0.4932, 0.4087], ["O", 0.2192, 0.7736, 0.6278], ["Mg", 0.9837, 0.3643, 0.0626], ["La", 0.4859, 0.7265, 0.2237], ["O", 0.262, 0.3208, 0.5216], ["La", 0.793, 0.5125, 0.2416], ["La", 0.2512, 0.4646, 0.6539], ["O", 0.7315, 0.9092, 0.7457], ["O", 0.5801, 0.264, 0.59], ["La", 0.5382, 0.9147, 0.567], ["O", 0.2041, 0.7368, 0.224], ["O", 0.1409, 0.8771, 0.8308], ["La", 0.9071, 0.6303, 0.5089], ["O", 0.4451, 0.5072, 0.6001], ["O", 0.0463, 0.1697, 0.4334], ["O", 0.6437, 0.7441, 0.9076], ["O", 0.5481, 0.1342, 0.1439], ["O", 0.7036, 0.7834, 0.5365], ["O", 0.9349, 0.0258, 0.6521], ["O", 0.8367, 0.9281, 0.208], ["La", 0.092, 0.3494, 0.3476], ["Mg", 0.8054, 0.9188, 0.5845], ["La", 0.9349, 0.9151, 0.833], ["Mg", 0.904, 0.0119, 0.0634], ["O", 0.683, 0.0411, 0.549], ["O", 0.2165, 0.1887, 0.2472], ["O", 0.4553, 0.8003, 0.4379], ["Mg", 0.9763, 0.2166, 0.8983], ["O", 0.8892, 0.0851, 0.8955], ["O", 0.0512, 0.5357, 0.6617], ["O", 0.4137, 0.6002, 0.3582], ["O", 0.3773, 0.9197, 0.9255], ["O", 0.867, 0.3399, 0.9358], ["La", 0.2312, 0.3487, 0.9247], ["La", 0.7443, 0.7034, 0.7525], ["La", 0.4443, 0.6653, 0.8837], ["Mg", 0.7382, 0.2611, 0.0088], ["O", 0.5664, 0.514, 0.8936], ["O", 0.5005, 0.0395, 0.7501], ["O", 0.4391, 0.0827, 0.4828], ["O", 0.5236, 0.2734, 0.3332], ["O", 0.9061, 0.6378, 0.1351], ["O", 0.7336, 0.5265, 0.6585], ["La", 0.7591, 0.3491, 0.4965], ["La", 0.2458, 0.0784, 0.4052], ["O", 0.7483, 0.199, 0.3725], ["La", 0.5677, 0.397, 0.7569], ["Mg", 0.9855, 0.6134, 0.0012], ["La", 0.2418, 0.5654, 0.1245], ["Mg", 0.5619, 0.4771, 0.0575], ["O", 0.6282, 0.2312, 0.8713], ["O", 0.1279, 0.6971, 0.9851], ["O", 0.2175, 0.0614, 0.6172], ["O", 0.2638, 0.4224, 0.2777]]}, "run_times": ["r²SCAN and HSE06 on the channel's crystal in our DFT code (4 atoms): 11 s on 16 vCPUs (Intel Xeon).", "melt, quench and vibrations of the glass with PET-MAD, 6 runs (101 atoms): 1,826 to 1,907 s each on 4 vCPUs (AMD EPYC).", "r²SCAN relaxation of the glass in our DFT code, 6 runs (101 atoms): 114 to 884 s each on 16 vCPUs (AMD EPYC, Intel Xeon).", "levels of the glass in our DFT code, once with HSE06 and twice with dielectric-dependent PBE0, 6 runs (101 atoms): 288 to 979 s each on 16 vCPUs (AMD EPYC, Intel Xeon).", "melt and quench of the insulator on the channel with PET-MAD, 10 runs (278 atoms): 1,126 to 1,823 s each on 16 vCPUs (AMD EPYC, Intel Xeon).", "r²SCAN relaxation of the stack in our DFT code, 10 runs (368 atoms): 486 to 1,541 s each on 16 vCPUs (Intel Xeon)."]}